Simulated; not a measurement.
{"formula": "RbNaSeO3", "space_group": "P-3m1", "property": "elastic stiffness", "method": {"name": "r²SCAN, from the stresses under strains of about 1% with the atoms relaxed, at 0 K", "program": "dft", "known_error": "In our tests of r²SCAN on semiconductors and insulators without moments, the bulk modulus was typically 6% from the measured one (167 crystals), and the shear modulus 4%, mostly too high (57)."}, "notes": ["The constants are the independent ones, in Voigt's notation, with x along a and y in the plane of a and b.", "The first three moduli are a polycrystal's, as Hill's means of Reuss's and Voigt's bounds, and they give the sound speeds and the Debye temperature. The hydrostatic bulk modulus is a single crystal's, in the limit of zero pressure. The minimum conductivity is Cahill's estimate of what vibrations alone would carry in the same solid fully disordered, at high temperature, and isn't the crystal's.", "An elastically stable crystal can still have unstable vibrations.", "The remaining notes are on the crystal's structure and ground state.", "The gap in r²SCAN is typically 20 to 30% too narrow, by our tests."], "caution": "Some of these results are doubtful; see the notes after them.", "structure": {"cell": {"a": 5.862, "c": 6.739}, "sites": [["Rb", "2d", "1/3", "2/3", 0.1475], ["Na", "1a", 0, 0, 0], ["Na", "1b", 0, 0, 0.5], ["Se", "2d", "1/3", "2/3", 0.652], ["O", "6i", 0.1812, 0.8188, 0.7577]], "relaxed_in": "r²SCAN", "starting_structure": "a calculated one, made by putting other elements into a structure from the Materials Project or the Crystallography Open Database and relaxing it with the learned potential PET-OMat"}, "values": {"bulk_modulus_GPa": 35.4, "shear_modulus_GPa": 19.4, "young_modulus_GPa": 49.2, "poisson_ratio": 0.27, "elastically_stable": true, "elastic_constants_GPa": {"C11": 78.8, "C12": 23.8, "C13": 8.7, "C33": 79.4, "C44": 9.8, "C14": -2.0}, "density_g_per_cm3": 3.9, "hydrostatic_bulk_modulus_GPa": 35.3, "bulk_modulus_bounds_GPa": [35.3, 35.5], "shear_modulus_bounds_GPa": [16.3, 22.5], "universal_anisotropy_index": 1.9, "bulk_over_shear_modulus": 1.82, "young_moduli_along_x_y_z_GPa": [70.5, 70.5, 77.9], "linear_compressibilities_along_x_y_z_per_TPa": [8.84, 8.84, 10.7], "longitudinal_sound_speed_km_per_s": 3.96, "transverse_sound_speed_km_per_s": 2.23, "mean_sound_speed_km_per_s": 2.48, "debye_temperature_K": 289, "minimum_lattice_thermal_conductivity_W_per_m_K": 0.72}, "ground_state": {"method": "r²SCAN", "program": "dft", "energy_above_hull_meV_per_atom": 2, "magnetic_order": "none"}, "notes_on_the_results": {"notes": ["The crystal is so anisotropic that its polycrystal's shear modulus, and what follows from that, is only a rough guide."]}, "run_times": {"this_property": ["r²SCAN relaxation in a fixed cell for the elastic constants, 4 runs (12 atoms, 5×5×5 k-mesh): from 8 s (4 steps) to 31 s (6 steps) on 16 vCPUs (Intel Xeon), summing to 67 s.", "r²SCAN relaxation in a fixed cell for the elastic constants (12 atoms, 5×5×5 k-mesh, 4 steps): 27 s on 4 vCPUs (Intel Xeon).", "Together these used 20 vCPU-minutes."]}}